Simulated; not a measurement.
{"formula": "NaMn(SeO4)2", "space_group": "C2/m", "property": "phonon spectrum", "method": {"name": "harmonic phonons by finite displacements in r²SCAN", "program": "Our DFT code for the forces and phonopy 4.13 for the dynamical matrices, with our own scripts for the force constants, their interpolation and the sums", "known_error": "In our tests of r²SCAN, 11 of 136 crystals with a measured structure had an imaginary mode, and in 7 crystals whose lowest mode was at 20i to 73i cm⁻¹, VASP's lay within 9 cm⁻¹ of it. Those tests had phonopy's usual interpolation, and not this one, which hasn't been tested against measurement. It's least sure for the softest sound waves, which it can make too stiff or too soft, above all in layers, chains or molecules."}, "notes": ["The force constants are from frozen waves at 8 distinct wavevectors, on a superlattice that is at least 9 Å across.", "Its magnetic state has less symmetry than its space group, as has any distortion that comes with it, which can split modes, and where it makes two kinds of one named point, the softer is listed.", "The LO–TO splitting is from Born charges and ε∞ found by perturbation theory in our DFT code with PBEsol+U, on the crystal as relaxed in PBEsol+U, with a U of 3.9 eV on Mn, so the longitudinal modes and the highest frequency are less sure than the rest.", "The optical frequencies at Γ are without the shift of the longitudinal modes.", "The zone's boundary is listed only where a wave doubles the cell.", "A negative frequency is an imaginary one.", "Wavevectors q are in the reciprocal axes of the conventional cell.", "The remaining notes are on the crystal's structure and ground state.", "r²SCAN can choose the wrong magnetic order, or give one to a crystal that really has none."], "caution": "Some of these results are doubtful; see the notes after them.", "structure": {"cell": {"a": 7.973, "b": 5.529, "c": 7.171, "beta": 94.07}, "sites": [["Na", "2a", 0, 0, 0], ["Mn", "2c", 0, 0, 0.5], ["Se", "4i", 0.3683, 0, 0.7292], ["O", "4i", 0.2345, 0, 0.5375], ["O", "4i", 0.2853, 0, 0.9267], ["O", "8j", 0.0137, 0.2556, 0.2893]], "relaxed_in": "r²SCAN", "starting_structure": "a calculated one, made by putting other elements into a structure from the Materials Project or the Crystallography Open Database and relaxing it with the learned potential PET-OMat"}, "values": {"has_imaginary_modes": true, "most_imaginary_frequency_cm-1": -87, "most_imaginary_at": "q = (0, 0, 1/2)", "highest_frequency_cm-1": 988, "optical_frequencies_at_gamma_cm-1": [30, 76, 109, 118, 137, 144, 151, 175, 197, 204, 220, 232, 243, 280, 332, 343, 349, 349, 361, 378, 403, 406, 417, 506, 523, 731, 769, 801, 802, 833, 854, 950, 981], "highest_longitudinal_frequency_at_gamma_cm-1": 988, "frequencies_at_zone_boundary_cm-1": {"q = (0, 0, 1/2)": [-87, 32, 42, 55, 58, 112, 114, 127, 135, 178, 191, 202, 207, 215, 240, 241, 282, 334, 344, 351, 352, 367, 379, 397, 404, 445, 506, 538, 732, 779, 800, 801, 848, 854, 981, 985], "q = (1, 0, 0)": [-76, 59, 64, 76, 121, 122, 124, 154, 159, 160, 178, 186, 193, 211, 245, 252, 252, 289, 300, 344, 360, 366, 386, 414, 431, 435, 493, 560, 735, 757, 807, 841, 845, 886, 960, 974], "q = (1, 0, 1/2)": [-63, 80, 99, 100, 103, 116, 127, 135, 135, 166, 180, 186, 197, 206, 241, 248, 256, 288, 302, 348, 353, 381, 384, 405, 419, 448, 488, 562, 736, 761, 806, 841, 842, 882, 956, 980], "q = (1/2, 1/2, 0)": [59, 72, 79, 88, 125, 128, 145, 145, 157, 178, 183, 195, 218, 230, 239, 243, 249, 314, 323, 351, 364, 372, 396, 399, 406, 443, 479, 551, 761, 775, 825, 832, 839, 909, 962, 963], "q = (1/2, 1/2, 1/2)": [64, 71, 90, 106, 120, 120, 140, 152, 157, 175, 186, 202, 206, 233, 233, 238, 246, 312, 326, 350, 365, 367, 394, 408, 409, 426, 494, 549, 758, 776, 823, 836, 837, 902, 962, 966]}, "dispersion_cm-1": {"(ζ, 0, 0)": {"ζ = 0": [0, 0, 0, 30, 77, 109, 118, 137, 144, 151, 178, 197, 204, 227, 232, 266, 280, 333, 344, 349, 349, 364, 378, 403, 406, 440, 506, 530, 731, 801, 802, 832, 854, 869, 959, 981], "ζ = 1/2*": [-48, 47, 68, 80, 90, 112, 124, 136, 149, 156, 179, 188, 208, 226, 235, 244, 269, 313, 317, 338, 361, 374, 382, 409, 420, 440, 484, 556, 736, 776, 803, 842, 846, 884, 959, 977], "ζ = 1": [-76, 59, 64, 76, 121, 122, 124, 154, 159, 160, 178, 186, 193, 211, 245, 252, 252, 289, 300, 344, 360, 366, 386, 414, 431, 435, 493, 560, 735, 757, 807, 841, 845, 886, 960, 974]}, "(0, ζ, 0)": {"ζ = 0": [0, 0, 0, 30, 87, 109, 118, 138, 144, 151, 175, 197, 204, 220, 243, 280, 293, 332, 349, 349, 361, 370, 378, 404, 406, 417, 506, 523, 731, 769, 802, 833, 854, 903, 950, 981], "ζ = 1/2*": [50, 77, 91, 96, 120, 135, 137, 148, 153, 177, 178, 198, 212, 223, 242, 246, 269, 309, 329, 336, 365, 368, 399, 403, 404, 433, 500, 538, 753, 792, 810, 824, 851, 907, 959, 965], "ζ = 1": [-76, 59, 64, 76, 121, 122, 124, 154, 159, 160, 178, 186, 193, 211, 245, 252, 252, 289, 300, 344, 360, 366, 386, 414, 431, 435, 493, 560, 735, 757, 807, 841, 845, 886, 960, 974]}, "(0, 0, ζ)": {"ζ = 0": [0, 0, 0, 30, 77, 109, 118, 137, 144, 151, 191, 197, 204, 228, 233, 243, 280, 334, 343, 349, 349, 366, 378, 403, 406, 439, 506, 537, 731, 776, 802, 802, 847, 854, 981, 981], "ζ = 1/4*": [-62, 29, 39, 47, 53, 116, 118, 125, 138, 168, 191, 200, 206, 223, 236, 242, 281, 334, 343, 350, 351, 367, 379, 401, 405, 442, 506, 537, 732, 777, 801, 802, 848, 854, 981, 984], "ζ = 1/2": [-87, 32, 42, 55, 58, 112, 114, 127, 135, 178, 191, 202, 207, 215, 240, 241, 282, 334, 344, 351, 352, 367, 379, 397, 404, 445, 506, 538, 732, 779, 800, 801, 848, 854, 981, 985]}}, "density_of_states": {"bin_width_cm-1": 50, "percent_of_modes": [2, 9, 12, 10, 11, 4, 8, 9, 8, 2, 2, 1, 0, 0, 1, 5, 8, 2, 1, 6], "percent_imaginary": 0.7}, "mean_frequency_cm-1": null, "zero_point_energy_meV_per_atom": null, "vibrational_entropy_J_per_K_mol_atoms": null, "isochoric_heat_capacity_J_per_K_mol_atoms": null}, "ground_state": {"method": "r²SCAN", "program": "our DFT code", "energy_above_hull_meV_per_atom": 54, "magnetic_order": "antiferromagnetic"}, "notes_on_the_results": {"notes": ["For the interpolation, each force constant, apart from the dipoles' part, which is summed by Ewald's method, is shared among its pair's periodic images, with weights that fall as the seventh power of their distance, and the shares are then adjusted to meet Born and Huang's conditions of rotational invariance and zero stress. That leaves the modes at the superlattice's own wavevectors as they were calculated.", "There are imaginary modes at 3 of the 8 wavevectors that were calculated. The lowest calculated mode is 87i cm⁻¹ at q = (0, 0, 1/2). It has 68% of its kinetic energy on O and 30% on Se, and moves the atoms mostly along b. O moves furthest. So the crystal would distort at 0 K, unless zero-point motion prevents it. Heat can make such a structure stable, which harmonic phonons can't show.", "The sums over the modes don't count as values, since they need every mode to be real. With every imaginary mode, which is 0.7% of all, taken as a real one of the same size, the sums over the zone give a mean frequency of 385 cm⁻¹, a zero-point energy of 71.7 meV per atom, and at 298 K an entropy of 21.1 and a heat capacity of 18.4 J/(K·mol of atoms). The lowest gap in the spectrum runs from 456 to 479 cm⁻¹.", "The forces are those of its calculated antiferromagnetic order at 0 K.", "The dispersion's lines are in the reciprocal axes of the conventional cell, and run from Γ up to the wave that doubles the primitive cell. A point with * is interpolated, which is least sure for the lowest branches, and can make a real mode imaginary, or an imaginary one real. At ζ = 0 the longitudinal modes have their shift for that direction. On a superlattice under 10 Å across, a low mode with * can be off by half or more, as one was in our test of HfVGe. The moments make some equivalent directions unlike. Each line is only one of those, and its indices don't say which.", "The remaining notes are on the crystal's structure and ground state.", "Without a U, the gap in r²SCAN of a compound with moments on an open d shell can be several times too narrow."]}, "run_times": {"this_property": ["Our DFT code, r²SCAN single point, 178 runs (spin-polarised): from 11 s (24 atoms, 96 k-points) to 1.9 min (48 atoms, 48 k-points) on 16 vCPUs, summing to 94 min.", "Our DFT code, PBEsol+U single point, 4 runs (24 atoms, spin-polarised): from 8 s (16 k-points, light settings) to 62 s (32 k-points) on 4 vCPUs, summing to 2.4 min.", "Our DFT code, PBEsol+U single point (24 atoms, 120 k-points, spin-polarised): 17 s on 16 vCPUs (AMD EPYC).", "Our DFT code, PBEsol+U search for the lowest filling of the orbitals, 2 runs (24 atoms, spin-polarised, light settings): 6 s (8 k-points) and 23 s (12 k-points) on 4 vCPUs.", "Our DFT code, PBEsol+U relaxation (24 atoms, 32 k-points, spin-polarised, 13 steps): 24 s on 16 vCPUs (AMD EPYC).", "Our DFT code, PBEsol+U single point with band energies, 3 runs (24 atoms, 120 k-points, spin-polarised): from 20 s (bands at 15 k-points) to 32 s (bands at 138 k-points) on 16 vCPUs (AMD EPYC), summing to 74 s.", "Our DFT code, PBEsol+U DFPT permittivity and Born charges with their ground state (24 atoms, 60 k-points, further k-points of its own for the field's response, spin-polarised): 39 s on 16 vCPUs (AMD EPYC).", "phonopy, phonon spectrum and thermal properties from given force constants (12 atoms): 6 s on 4 vCPUs (AMD EPYC).", "phonopy, phonon spectrum and thermal properties from given force constants (12 atoms): 52 s on 1 vCPU (Intel Xeon).", "phonopy, phonon density of states from given force constants (12 atoms): 19 s on 1 vCPU (Intel Xeon).", "phonopy, phonon dispersion from given force constants (12 atoms): 1 s on 1 vCPU (Intel Xeon).", "Together these used 26 vCPU-hours."]}}